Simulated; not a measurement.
{"formula": "Ni3Pd", "space_group": "I4/mmm", "property": "plasma frequency and Fermi velocity", "method": {"name": "r²SCAN", "program": "The DFT code and BoltzTraP2 26.3.1", "known_error": "In our tests on 28 metals, its plasma frequencies missed the measured ones by 13% in the median and were mostly too high, most of all in the magnets Fe and FeSn, at 1.7 and 2.6 times the measured."}, "notes": ["BoltzTraP2 interpolated the bands from 7266 irreducible k-points. The sums over the Fermi surface are at 300 K, without spin–orbit coupling. The plasma frequency is Drude's, unscreened. All electrons are taken to have one mean free path λ, which isn't calculated. Correlations that make electrons heavier are left out.", "These are the figures of the magnetic order that is given, and can change much with that order.", "The remaining notes are on the crystal's structure and ground state.", "r²SCAN can give a metal moments that are too large, or that the real one lacks, and can choose the wrong order."], "structure": {"cell": {"a": 3.61, "c": 7.205}, "sites": [["Ni", "2a", 0, 0, 0], ["Ni", "4d", 0, 0.5, 0.25], ["Pd", "2b", 0, 0, 0.5]], "relaxed_in": "r²SCAN", "starting_structure": "a calculated one from the Alexandria database"}, "values": {"plasma_frequency_eV": 6.93, "rms_fermi_velocity_1e5_m_per_s": 4.2, "resistivity_times_mean_free_path_1e-16_ohm_m2": 5.49, "spin_polarisation_of_current_percent": 22}, "ground_state": {"method": "r²SCAN", "program": "dft", "energy_above_hull_meV_per_atom": 48, "magnetic_order": "ferromagnetic"}, "notes_on_the_results": {"notes": ["The resistivity times λ is 5.41 × 10⁻¹⁶ Ω m² in the ab plane and 5.64 along c, with a harmonic mean of 5.49.", "The mean plasma frequency is 5.41 eV for the majority spin and 4.33 eV for the minority spin, which add in squares. In these sums the two spins have 0.14 and 1.09 states per eV and atom, with root-mean-square velocities of 9.78 and 2.79 × 10⁵ m/s. With one relaxation time, the current's spin polarisation is 22%, in favour of the majority spin."]}, "run_times": {"this_property": ["r²SCAN single point with band energies, 21 runs (4 atoms, 4,500 k-points, spin-polarised): from 10 s (bands at 153 k-points) to 19 s (bands at 807 k-points) on 16 vCPUs (AMD EPYC), summing to 5.3 min.", "BoltzTraP2, band interpolation and Boltzmann transport, 4 runs (4 atoms): from 34 s (12 bands, 153 irreducible k-points) to 1.8 min (13 bands, 2,555 irreducible k-points) on 4 vCPUs (AMD EPYC), summing to 3.6 min.", "BoltzTraP2, band interpolation and Boltzmann transport (4 atoms, 13 bands, 7,266 irreducible k-points): 4.9 min on 32 vCPUs (AMD EPYC).", "Together these used 4.3 vCPU-hours."]}}